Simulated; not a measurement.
{"material": "amorphous SiO₂/largely crystalline HfO₂ with an oxide layer of 50% Nb and 50% Sn", "family": "dipole layers between amorphous silica and largely crystalline hafnia", "design": {"dopant": "Sn", "codopant": "Nb", "share": 50}, "added_cations_1e14_per_cm2": {"Nb": 3.63, "Sn": 3.63}, "method": "Learned potentials made this structure. NEP89 quenched the two films, and PET-MAD relaxed them, and then, with every mass set to 25 u, melted the middle of the stack at 5000 K, held it at 3200 K for 4.5 ps, cooled it to 1400 K in 9 ps and then to 100 K, and relaxed it. r²SCAN at 500 eV (PAW, Γ point, dipole correction) then relaxed it for up to 12 steps, towards 0.12 eV/Å. Atoms tagged 0 stayed where the potentials put them, and those tagged 2 moved as one body. The undoped stacks' and crystalline oxides' values were calculated beforehand in the DFT code, with the same PAW files. A threshold shift is the vacuum step of a blank, which is the same stack with a layer of HfO₂, less this stack's.", "check_against_measurements": "This method missed its check: for six elements, differences between mean shifts were 0.32 V off, where 0.25 was allowed and predicting no change gives 0.44. That supports a large change's direction, and not its size. The other quantities are unchecked. No measured shift was compared for Nb. No measured shift was compared for Sn.", "limits": "There is no silicon channel, gate metal or fixed charge, and the layer was put at the interface by hand. The potentials have no explicit long-range electrostatics. PET-MAD's energies favour large dipoles more than r²SCAN's do, so it probably exaggerates differences between layers. The slab's free faces can set its gap. The melt's height is fixed by an assumed volume for each oxide, which the added thickness mostly repeats.", "note": "This is one small glass. Its step scatters from glass to glass by 0.6 to 1.2 V, depending on the layer, so only the mean of many is a prediction. A state's shares are as the DFT code divides it among the atoms, and another division would give other shares.", "zero_of_the_shifts": "The blank only adds HfO₂ to HfO₂, which should shift nothing, yet its vacuum step lies 0.26 ± 0.05 V from that of the stack with no layer, for an unknown cause. So the zero of these shifts is unsure by about that much, and those from the blank were mostly more negative than the measured ones. This layer's mean shift is negative from the blank and positive from the stack with no layer, so the calculation doesn't show which way it moves a threshold.", "threshold_shift_of_all_cells_V": {"mean": -0.095, "standard_error": 0.073, "cells": 119, "mean_from_the_stack_with_no_layer": 0.182}, "r2SCAN": {"vacuum_step_hafnia_less_silica_eV": -1.435, "slab_gap_eV": 3.249, "highest_filled_state_shares": {"O": 0.95, "Si": 0.0, "Hf": 0.05, "Nb": 0.0, "Sn": 0.0}, "lowest_empty_state_shares": {"O": 0.46, "Si": 0.01, "Hf": 0.03, "Nb": 0.3, "Sn": 0.2}, "threshold_shift_V": -0.135, "largest_force_left_eV_per_angstrom": 1.092, "dopants": {"Nb": {"effective_coordination_number": 4.41, "oxygen_bond_angstrom": 1.899, "share_of_its_oxygens_on_Si": 0.12, "share_of_its_oxygens_on_Hf": 0.5}, "Sn": {"effective_coordination_number": 4.63, "oxygen_bond_angstrom": 1.995, "share_of_its_oxygens_on_Si": 0.38, "share_of_its_oxygens_on_Hf": 0.31}}, "Si_O_Si_bridges": 43, "oxygens_on_one_Si": 10, "O_O_bonds": 0}, "structure_from_the_learned_potentials": {"cell_angstrom": [10.5, 10.5, 30.0], "elements": "O Si Si O O Si Si O O Si O O O O O O Si Si O O O O O Si O O O O O Si O O Si Si Si O O O O O Si O Si O O Si O Si O O O O O O Si Si Si O Si O Si O O O O O Si Si Si O O O O O O O Hf O O Hf Hf O Hf O Hf O O Hf O O O Hf O O Hf O Hf O O Hf O O O O Hf O O O Hf Hf O O O Hf O Hf O Hf O O O Hf O Hf O Hf O O O Hf O O Hf O O Hf O Hf O O O Hf O O O Nb Sn O O O O Nb O O O Nb Sn O O O O Sn O O O Sn O Nb O O", "tags": "01110110100100100000110011110000010110001101001101000110001101001101100012212112121121211212222111121122221221122221211121122112121112212211212211111111111111111111111111", "positions_angstrom": [[3.617, 1.126, 7.582], [9.556, 3.028, 11.394], [6.335, 1.412, 10.996], [7.433, 0.659, 10.066], [2.63, 7.328, 5.755], [6.876, 7.079, 12.024], [3.487, 0.165, 10.729], [6.095, 4.151, 5.992], [6.518, 5.86, 13.001], [1.507, 3.139, 6.378], [9.418, 0.23, 6.209], [1.665, 7.858, 10.2], [2.141, 4.634, 6.139], [0.182, 6.115, 6.201], [6.105, 2.879, 10.35], [10.441, 2.784, 6.046], [6.279, 2.517, 6.183], [1.749, 6.162, 6.531], [7.219, 9.412, 7.061], [8.988, 1.961, 8.132], [4.993, 0.56, 11.033], [8.844, 2.808, 12.853], [2.459, 2.173, 5.481], [8.832, 9.543, 7.162], [4.985, 8.192, 18.477], [3.728, 9.18, 10.084], [9.268, 8.999, 15.732], [0.916, 8.535, 12.638], [9.32, 8.074, 6.766], [2.61, 7.685, 8.851], [4.846, 8.746, 6.522], [6.202, 2.205, 7.781], [6.778, 5.261, 6.983], [4.288, 9.878, 14.894], [9.443, 6.507, 7.137], [9.712, 1.638, 10.559], [6.612, 1.648, 12.545], [1.699, 2.822, 7.973], [9.465, 6.393, 8.769], [7.808, 2.2, 5.731], [1.75, 9.821, 13.184], [5.397, 7.592, 11.486], [3.26, 8.761, 6.299], [8.993, 4.267, 10.494], [5.09, 1.649, 5.466], [9.194, 1.832, 6.507], [2.807, 1.399, 9.935], [1.063, 7.308, 11.572], [9.324, 9.931, 8.66], [7.648, 6.515, 10.698], [3.969, 6.852, 9.165], [2.619, 8.9, 7.776], [6.53, 4.688, 8.483], [0.567, 3.55, 11.755], [7.784, 1.798, 13.644], [3.077, 2.262, 8.609], [6.088, 8.315, 7.428], [6.265, 6.781, 6.938], [9.067, 5.9, 10.274], [4.548, 6.114, 20.002], [3.602, 1.123, 5.951], [7.77, 8.261, 12.652], [8.343, 5.433, 6.638], [1.749, 6.509, 8.139], [5.52, 9.349, 14.04], [0.823, 0.436, 13.922], [5.746, 3.326, 8.86], [8.883, 0.887, 9.358], [4.827, 7.946, 10.059], [5.972, 8.356, 9.061], [3.092, 10.142, 5.448], [4.138, 3.494, 8.709], [8.512, 6.705, 17.278], [0.381, 7.878, 22.528], [0.429, 9.63, 24.483], [6.661, 2.546, 20.909], [1.795, 9.628, 23.008], [9.122, 3.867, 19.799], [2.383, 7.85, 18.701], [7.044, 2.621, 23.027], [0.88, 7.743, 20.224], [5.633, 0.876, 22.538], [5.574, 0.831, 20.39], [2.365, 0.811, 18.857], [9.636, 4.372, 24.119], [1.428, 9.602, 20.869], [8.488, 9.626, 24.548], [0.513, 4.401, 20.363], [0.096, 4.883, 14.438], [8.155, 4.371, 22.74], [10.191, 6.482, 11.318], [7.044, 6.122, 23.026], [3.231, 9.626, 24.542], [8.49, 6.125, 24.548], [1.795, 2.627, 23.005], [4.272, 9.659, 20.364], [3.531, 9.694, 18.371], [2.216, 2.247, 16.284], [5.18, 0.55, 18.399], [7.047, 9.623, 23.022], [9.634, 1.025, 19.568], [9.833, 1.572, 16.75], [5.674, 2.621, 24.499], [5.628, 4.371, 22.54], [1.794, 6.128, 23.008], [2.91, 7.878, 22.724], [6.947, 6.096, 20.94], [8.158, 7.873, 22.735], [9.634, 7.874, 24.118], [5.619, 4.257, 20.374], [7.298, 7.762, 19.094], [5.63, 7.867, 22.539], [8.489, 2.621, 24.552], [9.636, 0.875, 24.117], [5.675, 6.12, 24.499], [6.611, 8.044, 17.185], [0.378, 4.377, 22.527], [0.931, 0.971, 20.31], [0.484, 6.736, 16.314], [7.82, 4.884, 15.317], [0.431, 2.627, 24.484], [2.963, 2.785, 18.29], [7.496, 2.086, 18.026], [4.377, 4.375, 24.12], [5.673, 9.624, 24.489], [3.788, 6.398, 18.223], [4.282, 2.799, 19.845], [2.912, 0.876, 22.722], [6.787, 9.752, 20.87], [4.377, 7.874, 24.12], [1.763, 6.005, 20.864], [2.786, 4.741, 18.064], [6.208, 1.366, 16.695], [2.908, 4.38, 22.724], [0.43, 6.125, 24.485], [5.74, 8.009, 20.414], [0.383, 0.881, 22.526], [4.378, 0.874, 24.119], [2.888, 9.382, 14.238], [10.198, 8.576, 18.781], [8.161, 0.874, 22.732], [8.136, 5.872, 19.233], [3.232, 2.627, 24.535], [3.232, 6.128, 24.54], [2.461, 3.249, 13.68], [1.314, 4.547, 13.106], [3.802, 2.891, 15.134], [4.512, 1.026, 14.993], [9.635, 4.206, 17.284], [6.872, 9.935, 16.438], [8.488, 0.365, 13.852], [9.277, 2.442, 18.377], [0.86, 2.979, 18.803], [1.361, 9.721, 16.765], [9.994, 6.225, 19.977], [9.417, 5.424, 16.023], [7.521, 9.236, 14.361], [4.146, 9.414, 16.449], [7.039, 7.493, 15.275], [1.986, 6.151, 12.343], [7.09, 2.198, 15.059], [6.065, 5.743, 14.901], [4.501, 4.616, 14.596], [4.653, 2.782, 16.973], [6.653, 4.646, 18.773], [0.857, 0.888, 15.804], [5.253, 6.431, 16.726], [10.47, 8.399, 16.943], [2.499, 0.041, 11.968], [1.623, 2.715, 21.009]]}, "structure_after_r2SCAN": {"cell_angstrom": [10.5, 10.5, 30.0], "elements": "O Si Si O O Si Si O O Si O O O O O O Si Si O O O O O Si O O O O O Si O O Si Si Si O O O O O Si O Si O O Si O Si O O O O O O Si Si Si O Si O Si O O O O O Si Si Si O O O O O O O Hf O O Hf Hf O Hf O Hf O O Hf O O O Hf O O Hf O Hf O O Hf O O O O Hf O O O Hf Hf O O O Hf O Hf O Hf O O O Hf O Hf O Hf O O O Hf O O Hf O O Hf O Hf O O O Hf O O O Nb Sn O O O O Nb O O O Nb Sn O O O O Sn O O O Sn O Nb O O", "tags": "01110110100100100000110011110000010110001101001101000110001101001101100012212112121121211212222111121122221221122221211121122112121112212211212211111111111111111111111111", "positions_angstrom": [[3.617, 1.126, 7.582], [10.096, 2.916, 11.328], [6.495, 1.558, 11.098], [7.634, 0.814, 10.212], [2.63, 7.328, 5.755], [6.982, 6.828, 11.883], [3.7, 0.207, 10.849], [6.095, 4.151, 5.992], [6.865, 5.672, 13.001], [1.507, 3.139, 6.378], [9.418, 0.23, 6.209], [1.726, 7.965, 10.196], [2.141, 4.634, 6.139], [0.182, 6.115, 6.201], [6.103, 2.935, 10.36], [10.441, 2.784, 6.046], [6.279, 2.517, 6.183], [1.749, 6.162, 6.531], [7.219, 9.412, 7.061], [8.988, 1.961, 8.132], [5.196, 0.635, 11.24], [9.405, 2.614, 12.772], [2.459, 2.173, 5.481], [8.832, 9.543, 7.162], [6.164, 8.097, 18.285], [3.919, 9.197, 10.265], [9.706, 9.134, 16.403], [1.136, 8.538, 12.713], [9.32, 8.074, 6.766], [2.61, 7.685, 8.851], [4.846, 8.746, 6.522], [6.202, 2.205, 7.781], [6.778, 5.261, 6.983], [4.578, 9.744, 14.929], [9.443, 6.507, 7.137], [10.098, 1.559, 10.42], [6.929, 1.96, 12.59], [1.699, 2.822, 7.973], [9.465, 6.393, 8.769], [7.808, 2.2, 5.731], [1.971, 9.823, 13.299], [5.455, 7.189, 11.393], [3.26, 8.761, 6.299], [9.513, 4.199, 10.509], [5.09, 1.649, 5.466], [9.194, 1.832, 6.507], [3.006, 1.386, 9.97], [1.208, 7.342, 11.592], [9.324, 9.931, 8.66], [7.772, 6.176, 10.634], [3.969, 6.852, 9.165], [2.619, 8.9, 7.776], [6.53, 4.688, 8.483], [1.142, 3.336, 11.712], [8.26, 1.703, 13.511], [3.077, 2.262, 8.609], [6.088, 8.315, 7.428], [6.265, 6.781, 6.938], [9.293, 5.82, 10.283], [6.048, 5.908, 19.788], [3.602, 1.123, 5.951], [7.767, 8.178, 12.283], [8.343, 5.433, 6.638], [1.749, 6.509, 8.139], [5.587, 8.81, 14.093], [1.073, 0.454, 14.083], [5.746, 3.326, 8.86], [9.023, 0.9, 9.367], [4.874, 7.872, 10.085], [5.972, 8.356, 9.061], [3.092, 10.142, 5.448], [4.138, 3.494, 8.709], [9.587, 6.619, 17.072], [1.96, 7.774, 22.295], [2.009, 9.525, 24.25], [8.236, 2.447, 20.725], [3.374, 9.524, 22.775], [10.594, 3.771, 19.971], [3.621, 7.665, 18.605], [8.623, 2.517, 22.793], [2.221, 7.629, 20.124], [7.212, 0.772, 22.305], [7.255, 0.72, 20.089], [3.575, 0.74, 18.712], [11.215, 4.268, 23.885], [2.917, 9.544, 20.546], [10.067, 9.521, 24.315], [2.083, 4.315, 20.05], [1.172, 4.498, 14.442], [9.734, 4.267, 22.507], [10.311, 6.574, 11.319], [8.623, 6.018, 22.793], [4.81, 9.522, 24.309], [10.069, 6.021, 24.315], [3.374, 2.523, 22.772], [5.773, 9.498, 20.354], [4.668, 9.543, 18.551], [3.082, 2.368, 16.114], [6.261, 0.339, 18.333], [8.626, 9.519, 22.789], [10.72, 0.99, 19.6], [10.525, 1.874, 16.759], [7.253, 2.517, 24.266], [7.208, 4.266, 22.307], [3.373, 6.024, 22.775], [4.489, 7.774, 22.491], [8.458, 5.935, 20.703], [9.738, 7.769, 22.502], [11.213, 7.77, 23.885], [7.156, 4.116, 20.184], [8.548, 7.62, 18.87], [7.209, 7.763, 22.306], [10.068, 2.517, 24.318], [11.215, 0.77, 23.884], [7.254, 6.015, 24.266], [7.851, 7.99, 16.979], [1.958, 4.272, 22.294], [2.132, 0.935, 20.124], [1.265, 6.868, 15.918], [8.923, 4.815, 15.198], [2.01, 2.523, 24.251], [4.205, 2.614, 18.273], [8.44, 1.481, 18.335], [5.956, 4.271, 23.887], [7.253, 9.519, 24.256], [5.024, 6.232, 18.184], [5.79, 2.774, 19.572], [4.492, 0.771, 22.489], [8.334, 9.598, 20.624], [5.956, 7.77, 23.887], [3.242, 5.964, 20.694], [3.751, 4.601, 18.396], [7.262, 1.178, 16.744], [4.488, 4.276, 22.491], [2.009, 6.021, 24.252], [7.116, 7.931, 20.22], [1.962, 0.777, 22.293], [5.958, 0.77, 23.886], [3.089, 9.337, 14.371], [11.328, 8.388, 18.827], [9.74, 0.77, 22.498], [9.601, 5.79, 19.008], [4.811, 2.522, 24.302], [4.811, 6.024, 24.306], [3.602, 3.395, 13.301], [2.128, 4.386, 12.894], [4.71, 2.677, 14.904], [5.0, 0.778, 14.492], [10.815, 4.383, 17.479], [7.322, 9.816, 16.019], [8.638, 0.131, 13.446], [10.214, 2.478, 18.582], [1.921, 2.638, 18.683], [1.821, 9.893, 16.768], [11.468, 6.055, 19.725], [10.551, 5.302, 15.931], [7.533, 9.104, 14.006], [4.56, 9.567, 16.527], [7.994, 7.409, 15.01], [2.23, 6.154, 12.179], [7.848, 2.111, 15.031], [7.067, 5.531, 14.932], [5.41, 4.478, 15.074], [5.594, 2.386, 16.79], [8.393, 4.213, 18.62], [1.571, 1.114, 15.877], [6.549, 6.197, 16.786], [11.215, 8.396, 16.98], [2.715, 0.095, 12.093], [3.197, 2.593, 20.695]]}, "run_times": ["melt and quench of 2 cells with the learned potential PET-MAD, 64 runs (170 atoms): 2,131 to 8,545 s each on 4 vCPUs (AMD EPYC, Intel Xeon).", "r²SCAN relaxation, 128 runs (170 atoms): 104 to 881 s each on 16 vCPUs (AMD EPYC, Intel Xeon).", "HSE06 single point, 3 runs (170 atoms): 659 to 1,040 s each on 16 vCPUs (AMD EPYC, Intel Xeon)."]}